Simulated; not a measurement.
{"formula": "Cu2AuPS4", "space_group": "I-42m", "property": "infrared spectrum", "method": {"name": "r²SCAN, from the harmonic vibrations at Γ and the Born charges", "program": "dft", "known_error": "In our tests of r²SCAN on 200 measured infrared and Raman lines of 41 crystals, half of the frequencies were within 1.6% and nine in ten within 7%, soft ones worst, but no intensity was compared with a measurement."}, "notes": ["By symmetry, the optical modes are 2A1 + 2B1, seen in Raman spectra alone; 4B2 + 6E, seen in both Raman and infrared spectra; and A2, seen in neither.", "Only a few kinds of bond are examined in naming a mode's motion, so it may also stretch others.", "The lines are at their harmonic, transverse frequencies, and a negative one is imaginary. Stability away from Γ wasn't calculated. Intensities are areas, averaged over directions and for a mole of the formula as it's written. A relative one has the largest as 100, and is null where symmetry forbids the line. Brackets give the direction of the field that is absorbed. Only the main shares of the kinetic energy are given.", "The values leave out spin–orbit coupling.", "The remaining notes are on the crystal's structure and ground state.", "r²SCAN puts Cu's and Ag's filled d levels too high, so such a compound's gap is typically 0.6 to 1.1 eV too narrow, and can close."], "caution": "Some of these results are doubtful; see the notes after them.", "values": {"infrared_active_lines": 10, "strongest_line_cm-1": 451, "its_intensity_km_per_mol": 1404, "total_intensity_km_per_mol": 2220, "highest_polar_longitudinal_frequency_cm-1": 485, "lines": [{"frequency_cm-1": -6, "symmetry": "E (⊥ c)", "relative_intensity": 0, "raman_active": true, "kinetic_energy": "Au 49%, Cu 34%, S 16%"}, {"frequency_cm-1": 26, "symmetry": "B2 (∥ c)", "relative_intensity": 0, "raman_active": true, "kinetic_energy": "Au 58%, Cu 17%, S 15%"}, {"frequency_cm-1": 77, "symmetry": "B1", "relative_intensity": null, "raman_active": true, "kinetic_energy": "Cu 92%"}, {"frequency_cm-1": 112, "symmetry": "E (⊥ c)", "relative_intensity": 0, "raman_active": true, "kinetic_energy": "Cu 89%"}, {"frequency_cm-1": 149, "symmetry": "E (⊥ c)", "relative_intensity": 10, "raman_active": true, "kinetic_energy": "S 47%, Cu 30%, P 16%"}, {"frequency_cm-1": 162, "symmetry": "B2 (∥ c)", "relative_intensity": 4, "raman_active": true, "kinetic_energy": "Cu 56%, S 35%"}, {"frequency_cm-1": 250, "symmetry": "E (⊥ c)", "relative_intensity": 0, "raman_active": true, "kinetic_energy": "S 86%"}, {"frequency_cm-1": 264, "symmetry": "B2 (∥ c)", "relative_intensity": 1, "raman_active": true, "kinetic_energy": "S 85%"}, {"frequency_cm-1": 277, "symmetry": "A2", "relative_intensity": null, "raman_active": false, "kinetic_energy": "S 100%"}, {"frequency_cm-1": 286, "symmetry": "E (⊥ c)", "relative_intensity": 5, "raman_active": true, "kinetic_energy": "S 80%"}, {"frequency_cm-1": 290, "symmetry": "A1", "relative_intensity": null, "raman_active": true, "kinetic_energy": "S 100%"}, {"frequency_cm-1": 306, "symmetry": "B1", "relative_intensity": null, "raman_active": true, "kinetic_energy": "S 92%"}, {"frequency_cm-1": 368, "symmetry": "A1", "relative_intensity": null, "raman_active": true, "kinetic_energy": "S 100%"}, {"frequency_cm-1": 451, "symmetry": "E (⊥ c)", "relative_intensity": 100, "raman_active": true, "kinetic_energy": "P 62%, S 38%", "motion": "stretches P–S"}, {"frequency_cm-1": 464, "symmetry": "B2 (∥ c)", "relative_intensity": 37, "raman_active": true, "kinetic_energy": "P 62%, S 38%", "motion": "stretches P–S"}]}, "structure": {"cell": {"a": 5.42, "c": 9.953}, "sites": [["Cu", "4d", 0, 0.5, 0.25], ["Au", "2a", 0, 0, 0], ["P", "2b", 0, 0, 0.5], ["S", "8i", 0.2173, 0.2173, 0.3738]], "relaxed_in": "r²SCAN", "starting_structure": "a calculated one from the Alexandria database"}, "ground_state": {"method": "r²SCAN", "program": "dft", "energy_above_hull_meV_per_atom": 59, "magnetic_order": "none"}, "notes_on_the_results": {"notes": ["The Born charges, as means over directions and each element's atoms, are 0.82 for Cu, 1.14 for Au, 3.26 for P and −1.51 for S. A line's dipole needn't follow from the mean Born charges, since their principal values run from 0.60 to 1.41 for Au and from −2.76 to −0.82 for S.", "The lowest vibration at Γ, at 6i cm⁻¹, is too near zero to tell whether the crystal would distort."]}, "run_times": {"this_property": ["r²SCAN DFPT Γ-point phonons, permittivity and Born charges with their ground state (8 atoms, 144 k-points, further k-points of its own for the field's response): 64 s on 16 vCPUs (Intel Xeon).", "r²SCAN DFPT Γ-point phonons with their ground state (8 atoms, 600 k-points): 25 s on 16 vCPUs (AMD EPYC).", "Together these used 24 vCPU-minutes."]}}